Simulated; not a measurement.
{"formula": "CaLaCuSe3", "space_group": "Pnma", "property": "orbital make-up of the electronic states", "method": {"name": "r²SCAN+rVV10, with Löwdin's projections of the states", "program": "our DFT code", "known_error": "In our tests on 61 crystals, our DFT code and VASP agreed within 0.05 eV on a centre and 1 point on a share nine times in ten, but another choice of orbitals often changes a share by 10 to 60% of itself, and typically moves a centre by 0.1 eV, or by 0.3 for an early metal's d and 0.7 for a metal's p."}, "notes": ["Our DFT code projects the states on free atoms' orbitals, made orthogonal by Löwdin's method, and our own script averages over energy, so counts and shares are approximate.", "A shell's centre is the mean energy of the middle 80% of its filled states, over all its element's atoms, and its marks are the means around their 10% and 90% points. Its count includes its share of the bonds, so a formally empty shell has one too.", "Energies are from the valence-band top, and states are counted down to −12 eV, or −17 for La 5d and Se 4p. A shell may have gaps between its marks, so its centre is a mean and needn't be a level. Weight in a distant band can pull a mark far out, and the centre too.", "The shares of the highest filled and the lowest empty state are means over any states that are degenerate with them. Those within 0.3 eV can differ, since a flatter band nearby can outweigh that state.", "The rest of the states lies in shells that aren't named, such as most elements' outer s, or in no orbital, as between the atoms. Most metals' empty p shells aren't projected on, so their neighbours' counts and shares take in part of that weight.", "The empty d shell of Ca is projected on for the shares, and not for the counts.", "The d shells of Ca and La are wide enough to take in part of the neighbours' states, so their weight in the filled states can be too high.", "The f shell of La is empty in the free atom, so its count is mixed in from other states, and its weight in the filled states depends much on the projection.", "r²SCAN puts the empty f levels of La too low, so their share of the lowest empty states can be too high.", "These states are calculated without spin–orbit coupling, which would split Se 4p.", "The remaining notes are on the crystal's structure and ground state.", "r²SCAN+rVV10 puts Cu's and Ag's filled d levels too high, so such a compound's gap is typically 0.6 to 1.1 eV too narrow, and can close."], "caution": "The crystal's structure or ground state is in some doubt; see the notes after the results.", "values": {"filled_shells": {"La 5d": {"electrons_per_atom": 1.9, "centre_eV": null, "lower_mark_eV": null, "upper_mark_eV": -1.2}, "La 4f": {"electrons_per_atom": 0.2, "centre_eV": -1.7, "lower_mark_eV": -3.6, "upper_mark_eV": -0.5}, "Cu 3d": {"electrons_per_atom": 9.7, "centre_eV": -2.11, "lower_mark_eV": -3.5, "upper_mark_eV": -0.8}, "Se 4p": {"electrons_per_atom": 4.9, "centre_eV": -2.89, "lower_mark_eV": -4.6, "upper_mark_eV": -0.9}}, "shares_within_0.3_eV_of_the_valence_band_top_percent": {"Se 4p": 58, "Cu 3d": 30, "La 5d": 3, "La 4f": 3, "Ca 3d": 3, "the rest": 3}, "shares_within_0.3_eV_of_the_conduction_band_bottom_percent": {"La 5d": 55, "Ca 3d": 20, "Se 4p": 10, "La 4f": 5, "Cu 3d": 4, "the rest": 7}, "shares_of_the_highest_filled_state_percent": {"Se 4p": 65, "Cu 3d": 26, "Ca 3d": 3, "La 4f": 2, "La 5d": 1, "the rest": 3}, "shares_of_the_lowest_empty_state_percent": {"La 5d": 51, "Ca 3d": 25, "Se 4p": 10, "Cu 3d": 6, "La 4f": 2, "the rest": 6}}, "structure": {"cell": {"a": 11.527, "b": 4.146, "c": 11.892}, "sites": [["Ca", "4c", 0.1833, 0.25, -0.0045], ["La", "4c", 0.516, 0.25, 0.1855], ["Cu", "4c", 0.2571, 0.25, 0.7145], ["Se", "4c", 0.1185, 0.25, 0.5585], ["Se", "4c", 0.283, 0.25, 0.3146], ["Se", "4c", 0.4476, 0.25, 0.6303]], "relaxed_in": "r²SCAN+rVV10", "starting_structure": "a calculated one from the Open Quantum Materials Database"}, "ground_state": {"method": "r²SCAN+rVV10", "program": "our DFT code", "energy_above_hull_meV_per_atom": 29, "magnetic_order": "none"}, "notes_on_the_results": {"notes": ["Part of La 5d lies far down, among the s bands, which pull its lower mark down to −11.6 eV, and can pull its centre too, which comes out at −3.74 eV, so neither is given as a value.", "The remaining notes are on the crystal's structure and ground state.", "The crystal's relaxation moved far from the starting structure."]}, "run_times": {"this_property": ["Our DFT code, r²SCAN+rVV10 single point with density of states, 2 runs (24 atoms, 54 k-points, 350-point k-mesh for the density of states): 1.7 to 1.9 min each on 16 vCPUs (Intel Xeon).", "Of these, the runs added for the analysis of the shells (methods run: r²SCAN+rVV10) used 28 vCPU-minutes.", "Of these, the runs added for the analysis of the band edges (methods run: r²SCAN+rVV10) used 31 vCPU-minutes.", "A calculation may also rest on runs that weren't added for it."]}}